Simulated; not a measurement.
{"formula": "ThCr4Al8", "space_group": "I4/mmm", "property": "relaxed structure and formation energy", "method": {"name": "r²SCAN", "program": "our DFT code", "known_error": "On magnetic metals in our tests, it missed measured formation enthalpies by 0.08 eV per atom and volumes by 2% on average. Its competing phases and elements may have used one too. Put on one zero, their energies agreed within 0.13 meV per atom in nine of ten, but about one magnetic run in fifty ended in another state."}, "notes": ["A learned potential took the relaxation's first steps, and DFT finished it. No distortion of lower symmetry was looked for, except any that an order of spins or orbitals brings, so the crystal may be unstable against one.", "The values with spin–orbit coupling rest on a further run, with no atom moved and the spins started along c. All the others leave it out. In our tests on ThN and ThTe, the coupling raised the formation energy by 0.01 eV per atom in our DFT code, but by 0.06 and 0.03 in VASP.", "The hull is built from a list of measured and predicted phases of these elements, in the same method. Most of those were relaxed by a learned potential and then loosely by DFT, which in a few left the potential's cell as it was.", "In our tests the cohesive energies of 22 transition metals missed by 0.4 eV per atom on average, and a compound carries its elements' errors in proportion.", "In our tests the cohesive energies of Th to Cm missed by up to 1 eV per atom.", "The states at the Fermi level are averaged over about 0.1 eV.", "A label such as Al1 counts that element's sites, in the structure's order.", "Our list of phases has no other structure of this formula, so none was compared.", "r²SCAN puts the magnetic metals Cr, Fe and Co too low in energy beside many of their compounds, so one that has been made can seem unstable, most of all where that element is among its competing phases. In our tests, the formation energies of CoSb, Co₂P, Zr₂Co, HfCo₂, FeGe, FeSi and Cr₃Si lay about 0.1 to 0.2 eV per atom above measured ones, but those of Pt's alloys with Cr or Fe (CrPt₃, FePt, FePt₃ and Fe₃Pt) lay about as far below.", "Thorium has no stable isotope, so this crystal is radioactive.", "r²SCAN can give a metal moments that are too large, or that the real one lacks, and can choose the wrong order."], "values": {"formation_energy_eV_per_atom": -0.282, "energy_above_hull_meV_per_atom": 6, "cohesive_energy_eV_per_atom": 4.02, "band_gap_eV": 0.0, "states_at_fermi_level_per_eV_per_atom": 0.36, "unenhanced_sommerfeld_coefficient_mJ_per_K2_per_mol_of_atoms": 0.84, "density_g_per_cm3": 5.08, "volume_Å3_per_atom": 16.5, "magnetic_order": "antiferromagnetic", "kind_of_order_is_decided_in_this_method": true, "net_moment_μB_per_formula_unit": 0.0, "formation_energy_with_spin_orbit_eV_per_atom": -0.284, "band_gap_with_spin_orbit_eV": 0.0, "states_at_fermi_level_with_spin_orbit_per_eV_per_atom": 0.35, "dimensions_of_bonding": 3, "is_polar": false, "nearest_neighbours_Å": {"Cr–Cr": 2.59, "Cr–Al": 2.63, "Al–Al": 2.68, "Th–Al": 3.21}, "neighbours": {"Th": "12 Al (4 at 3.21 and 8 at 3.30 Å) and 8 Cr at 3.47 Å", "Cr": "2 Cr at 2.59 Å, 8 Al (4 at 2.63 and 4 at 2.78 Å) and 2 Th at 3.47 Å [icosahedron]", "Al1": "9 Al (1 at 2.68, 4 at 2.84 and 4 at 3.21 Å), 4 Cr at 2.78 Å and 1 Th at 3.21 Å", "Al2": "4 Cr at 2.63 Å, 6 Al (4 at 2.84 and 2 at 2.89 Å) and 2 Th at 3.30 Å [distorted icosahedron]"}, "lowest_mixture_of_other_formulas": [{"formula": "CrAl", "space_group": "Pm-3m", "share_of_atoms": 0.538, "formation_energy_eV_per_atom": -0.232, "structure_is_by_analogy": true}, {"formula": "ThAl3", "space_group": "P6_3/mmc", "share_of_atoms": 0.308, "formation_energy_eV_per_atom": -0.429, "structure_is_from": "the Materials Project"}, {"formula": "CrAl3", "space_group": "I4/mmm", "share_of_atoms": 0.154, "formation_energy_eV_per_atom": -0.201, "structure_is_from": "the Materials Project"}], "energy_above_that_mixture_meV_per_atom": 6}, "structure": {"cell": {"a": 9.096, "c": 5.186}, "sites": [["Th", "2a", 0, 0, 0], ["Cr", "8f", 0.25, 0.25, 0.25], ["Al", "8i", 0.3529, 0, 0], ["Al", "8j", 0.2753, 0.5, 0]], "relaxed_in": "r²SCAN", "before_relaxation": {"source": "a calculated one from the Materials Project", "space_group": "I4/mmm", "cell": {"a": 9.017, "c": 5.025}, "sites": [["Th", "2a", 0, 0, 0], ["Cr", "8f", 0.25, 0.25, 0.25], ["Al", "8i", 0.3445, 0, 0], ["Al", "8j", 0.2758, 0.5, 0]]}}, "notes_on_the_results": {"notes": ["The formation energy is relative to fcc Th, antiferromagnetic bcc Cr and fcc Al.", "The relaxed crystal is itself among the listed phases, one from the Materials Project, and the Materials Project or the COD lists a sample in its space group."]}, "run_times": {"relaxation_and_ground_state": ["Our DFT code, r²SCAN single point, 6 runs (13 atoms): from 12 s (45 k-points, spin-polarised) to 25 s (256 k-points, spin-polarised, light settings) on 4 vCPUs (AMD EPYC), summing to 1.7 min.", "Our DFT code, r²SCAN single point, 21 runs (spin-polarised): from 9 s (13 atoms, 256 k-points, light settings) to 36 s (26 atoms, 128 k-points, light settings) on 16 vCPUs (AMD EPYC), summing to 6.1 min.", "Our DFT code, r²SCAN relaxation, 5 runs (spin-polarised): from 11 s (13 atoms, 180 k-points, 5 steps) to 90 s (26 atoms, 96 k-points, 6 steps) on 16 vCPUs (AMD EPYC), summing to 3.8 min.", "Our DFT code, r²SCAN single point with band energies (26 atoms, 250 k-points, bands at 78 k-points, spin-polarised): 43 s on 16 vCPUs (AMD EPYC).", "Our DFT code, r²SCAN single point with density of states (26 atoms, 54 k-points, 432-point k-mesh for the density of states, spin-polarised): 26 s on 16 vCPUs (AMD EPYC).", "Our DFT code, r²SCAN+SOC single point with density of states (26 atoms, 54 k-points, 432-point k-mesh for the density of states): 5.7 min on 16 vCPUs (AMD EPYC).", "Together these used 4.6 vCPU-hours."]}}